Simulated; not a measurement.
{"formula": "Hf3Pd2Si4", "space_group": "C2/m", "property": "band gap", "method": {"name": "HSE06, without phonons or spin–orbit coupling", "program": "dft", "known_error": "In our tests HSE06 closed several narrow gaps, of up to 0.3 eV, and an optical one of 0.75 eV. A zero can also be false where the real crystal has a lower symmetry."}, "structure": {"cell": {"a": 10.049, "b": 3.968, "c": 7.828, "beta": 110.95}, "sites": [["Hf", "2a", 0, 0, 0], ["Hf", "4i", 0.3734, 0, 0.3031], ["Pd", "4i", 0.3318, 0, 0.6719], ["Si", "4i", 0.0823, 0, 0.4194], ["Si", "4i", 0.2785, 0, 0.9379]], "relaxed_in": "r²SCAN", "starting_structure": "a calculated one from the Alexandria database"}, "values": {"band_gap_eV": 0.0}, "ground_state": {"method": "r²SCAN", "program": "dft", "energy_above_hull_meV_per_atom": 91, "band_gap_eV": 0.0, "band_gap_with_spin_orbit_eV": 0.0, "magnetic_order": "none"}, "run_times": {"this_property": ["HSE06 single point with band energies (9 atoms, 98 k-points, bands at 11 k-points): 28 s on 16 vCPUs (AMD EPYC)."]}}